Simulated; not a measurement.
{"formula": "La3Pd2CuIn3", "space_group": "P-62m", "property": "electric field gradients and quadrupole couplings", "method": {"name": "r²SCAN", "program": "our DFT code", "known_error": "In our tests on 74 crystals, 83 quadrupole couplings of various elements lay typically 10% from the measured ones, and within 25% four times in five, though small ones can be far off."}, "notes": ["The gradients are for atoms at rest. Vzz is the tensor's principal value of largest size. A coupling is the size of eQVzz/h, for the isotope's tabulated quadrupole moment Q (Stone, IAEA, INDC(NDS)-0833, 2021).", "Spin–orbit coupling is left out, which can move the gradients at and beside In. In our tests it moved some heavy elements' by next to nothing, and Bi's in Bi₂Se₃ by over half.", "The gradient at Pd is what is left of large parts that cancel. In our repeats of gradients over 0.3 × 10²¹ V/m² that passed our other checks, our DFT code's and VASP's sizes differed by over a quarter at 3 of 36 sites of Pd and 12 of 55 of Pt."], "caution": "Some of these results are doubtful; see the notes after them.", "structure": {"cell": {"a": 7.696, "c": 4.19}, "sites": [["La", "3f", 0.416, 0, 0], ["Pd", "2d", "1/3", "2/3", 0.5], ["Cu", "1a", 0, 0, 0], ["In", "3g", 0.7623, 0, 0.5]], "relaxed_in": "r²SCAN", "starting_structure": "a calculated one from the Open Quantum Materials Database"}, "values": {"sites": {"La": {"Vzz_1e21_V_per_m2": -6.92, "asymmetry": 0.81, "isotope": "139La", "quadrupole_coupling_size_MHz": 34.5, "highest_NQR_line_MHz": 6.87}, "Pd": {"Vzz_1e21_V_per_m2": 15.3, "asymmetry": 0.0, "isotope": "105Pd", "quadrupole_coupling_size_MHz": 244, "highest_NQR_line_MHz": 73.2}, "Cu": {"Vzz_1e21_V_per_m2": -0.45, "asymmetry": 0.0, "Vzz_axis": "along c", "isotope": "63Cu", "quadrupole_coupling_size_MHz": 2.39, "highest_NQR_line_MHz": 1.2}, "In": {"Vzz_1e21_V_per_m2": 4.64, "asymmetry": 0.76, "isotope": "115In", "quadrupole_coupling_size_MHz": 86.7, "highest_NQR_line_MHz": 13.8}}}, "ground_state": {"method": "r²SCAN", "program": "our DFT code", "energy_above_hull_meV_per_atom": 0, "magnetic_order": "none"}, "notes_on_the_results": {"notes": ["At Cu, a coarser mesh of k-points changes the gradient by 23%.", "By Löwdin's projections, Cu's d orbitals hold 9.71 electrons, and dxy + dx²−y² − (dxz + dyz)/2 − dz² is +0.02, with z along the axis of Vzz. These counts move charge from anions to cations, so they compare only between sites with like neighbours, and to about 0.03 electron. A positive imbalance makes Vzz more positive, but uneven p orbitals, which aren't counted, often outweigh it.", "At La, Pd and In, a coarser mesh of k-points may change the gradient by up to a quarter, or by 0.04 × 10²¹ V/m² where it is small.", "Where the asymmetry is near 1, Vzz's sign and axis say little."]}, "run_times": {"this_property": ["Our DFT code, r²SCAN single point with electric field gradients (9 atoms, 2,420 k-points): 31 s on 16 vCPUs (AMD EPYC).", "Our DFT code, r²SCAN single point with electric field gradients (9 atoms, 1,215 k-points): 57 s on 4 vCPUs (AMD EPYC).", "Our DFT code, r²SCAN single point (9 atoms, 588 k-points): 52 s on 4 vCPUs (AMD EPYC).", "Together these used 16 vCPU-minutes."]}}